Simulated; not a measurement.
{"formula": "TiPd4", "space_group": "I4/m", "property": "electric field gradients and quadrupole couplings", "method": {"name": "r²SCAN", "program": "our DFT code", "known_error": "In our tests on 74 crystals, 83 quadrupole couplings of various elements lay typically 10% from the measured ones, and within 25% four times in five, though small ones can be far off."}, "notes": ["The gradients are for atoms at rest. Vzz is the tensor's principal value of largest size. A coupling is the size of eQVzz/h, for the isotope's tabulated quadrupole moment Q (Stone, IAEA, INDC(NDS)-0833, 2021).", "The gradient at Pd is what is left of large parts that cancel. In our repeats of gradients over 0.3 × 10²¹ V/m² that passed our other checks, our DFT code's and VASP's sizes differed by over a quarter at 3 of 36 sites of Pd and 12 of 55 of Pt."], "caution": "Some of these results are doubtful; see the notes after them.", "values": {"sites": {"Ti": {"Vzz_1e21_V_per_m2": 0.28, "asymmetry": 0.0, "Vzz_axis": "along c", "isotope": "49Ti", "quadrupole_coupling_size_MHz": 1.67, "highest_NQR_line_MHz": 0.357}, "Pd": {"Vzz_1e21_V_per_m2": -4.78, "asymmetry": 0.64, "isotope": "105Pd", "quadrupole_coupling_size_MHz": 76.3, "highest_NQR_line_MHz": 21.4}}}, "structure": {"cell": {"a": 6.222, "c": 3.85}, "sites": [["Ti", "2a", 0, 0, 0], ["Pd", "8h", 0.2032, 0.401, 0]], "relaxed_in": "r²SCAN", "starting_structure": "a calculated one from the Alexandria database"}, "ground_state": {"method": "r²SCAN", "program": "our DFT code", "energy_above_hull_meV_per_atom": 76, "magnetic_order": "none"}, "notes_on_the_results": {"notes": ["At Pd, a coarser mesh of k-points may change the gradient by up to a quarter, or by 0.04 × 10²¹ V/m² where it is small."]}, "run_times": {"this_property": ["Our DFT code, r²SCAN single point with electric field gradients (5 atoms, 5,324 k-points): 12 s on 16 vCPUs (AMD EPYC).", "Our DFT code, r²SCAN single point with electric field gradients (5 atoms, 2,592 k-points): 25 s on 4 vCPUs (AMD EPYC).", "Together these used 4.9 vCPU-minutes."]}}